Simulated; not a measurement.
{"formula": "YRh2B", "space_group": "Cmcm", "property": "optical response and colour of a metal", "method": {"name": "r²SCAN", "program": "dft", "known_error": "In our tests on 21 metals, its reflectance near 633 nm missed the measured one by 4 percentage points in the median, but by 19 to 28 in copper, TiN and AuAl₂, and in an earlier test by 38 in VN."}, "notes": ["The spectrum is that of independent particles, without local fields or spin–orbit coupling. The free electrons' damping isn't calculated, but taken as 0.1 eV. The transitions between bands are smeared by 0.1 eV, and their lifetimes, which would smooth peaks and dips, are left out.", "A reflectance is a flat surface's at normal incidence, and the colour is that of its mirror reflection in daylight. They and ε are means over polarisations. The film is free-standing and has that mean ε, and the sunlight is AM1.5G. The sphere is far smaller than the wavelength, and a value for a range is a mean over photon energy.", "The lowest plasmon is taken as the first energy at which ε₁ rises through zero with an ε₂ under 2, or under 5 if that zero is sharp. The strongest peak of energy loss can lie far higher. Over 8 eV ε₁ often grazes zero, so the plasmon can be many eV wide, and another zero could have counted. Its energy hasn't been tested against measurement."], "structure": {"cell": {"a": 3.93, "b": 15.619, "c": 3.961}, "sites": [["Y", "4c", 0, 0.1013, 0.25], ["Rh", "4c", 0, 0.4412, 0.25], ["Rh", "4c", 0, 0.7498, 0.25], ["B", "4c", 0, 0.3084, 0.25]], "relaxed_in": "r²SCAN", "starting_structure": "a guess, made by putting other elements into another crystal's structure, and relaxing or resizing it with learned potentials"}, "values": {"unscreened_plasma_energy_of_free_electrons_eV": 3.0, "least_unscreened_plasma_energy_over_polarisations_eV": 2.87, "polarisation_of_plasmon_and_onset": "along b", "lowest_plasmon_eV": 9.66, "interband_onset_eV": null, "reflectance_percent": {"450 nm": 50, "550 nm": 54, "633 nm": 55, "650 nm": 56}, "permittivity_at_633_nm": {"ε1": 1.2, "ε2": 22}, "interband_ε2": {"0.5 eV": 51, "0.75 eV": 61, "1 eV": 36, "1.25 eV": 28, "1.5 eV": 26, "2 eV": 22, "3 eV": 15, "5 eV": 7.9}, "colour_CIELAB": {"L*": 78, "a*": 0, "b*": 4, "C*": 4}, "sunlight_absorbed_by_an_opaque_piece_percent": 43, "daylight_through_a_10_nm_film_percent": 22, "width_of_hyperbolic_range_eV": 0.0, "absorption_of_a_small_sphere_in_water_um2_per_um3": {"400 to 700 nm": 15, "700 to 1350 nm": 4.2}, "mean_interband_ε2_from_800_to_2500_nm": 40}, "ground_state": {"method": "r²SCAN", "program": "dft", "energy_above_hull_meV_per_atom": 0, "magnetic_order": "none"}, "notes_on_the_results": {"notes": ["The free electrons' plasma energy is 3.00 eV (2.9 along a, 3.2 along b and 2.9 along c). The plasmon is given for light polarised along b, where the crystal conducts best. That polarisation's ε₁ first rises through zero at 0.44 eV, but with an ε₂ of 107 that is too damped to count as a plasmon. The lowest zero that is sharp, or has little loss, is the plasmon at 9.66 eV.", "For light polarised along b, the ε₂ of the transitions between bands is already over 1 at 0.3 eV, the lowest energy that is looked at, so no onset is given. A clear window, in which it stays under 1 just above the plasmon, is looked for only where the plasmon lies under 5 eV.", "At 633 nm, by axis, ε is 7.4 + 24i along a, −3.9 + 17i along b and −0.04 + 25i along c. Depending on the polarisation, it reflects 53% along a, 56% along b and 57% along c, a contrast of 4 points.", "The absorption of a small sphere of it in water has no strong, clear peak between 0.5 and 5 eV, but rises to 61 μm² per μm³ by 5 eV. The sphere's plasmon needs ε₁ near −3.5 and a small ε₂.", "From 0.72 eV to 2.95 eV, ε₁ is negative for one polarisation and positive for another, and that is the widest of several such stretches. But to count as hyperbolic it has to be larger in size than ε₂ in both, and no such range is 0.05 eV wide. Within that stretch it comes nearest at 0.92 eV, where ε is 18 + 28i along a, −43 + 64i along b and 9.3 + 35i along c."]}, "run_times": {"this_property": ["r²SCAN single point with independent-particle optics (8 atoms, 540 k-points, 270-point k-mesh for the optics, 118 bands, k·p interpolation between the k-points): 79 s on 4 vCPUs (AMD EPYC)."]}}